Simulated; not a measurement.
{"formula": "Ba2CuSb2", "space_group": "C2/m", "property": "band gap", "method": {"name": "HSE06, without phonons or spin–orbit coupling, but for the values that name the coupling", "program": "dft", "known_error": "In our tests on 80 compounds of Cu or Ag, HSE06 missed the measured gap by 0.35 eV on average, and was usually too narrow."}, "notes": ["HSE06's band edges were sought on its k-mesh, at points where the ground state's bands lie at or near their edges, and where its own levels pointed to a narrower gap. So a place that symmetry doesn't fix is usually taken from those bands, and is only rough.", "The change that spin–orbit coupling makes to the gap is from HSE06 made self-consistent with it.", "Coordinates of k are in the reciprocal axes of the conventional cell."], "caution": "Some of these results are doubtful; see the notes after them.", "values": {"band_gap_eV": 0.14, "gap_type": "indirect", "valence_top_at": "near k = (0.99, 0, 0.02)", "conduction_bottom_at": "zone-boundary point k = (0.5, 0.5, 0)", "least_direct_gap_eV": 0.2, "least_direct_gap_at": "near k = (0.99, 0, 0.02)", "band_gap_with_spin_orbit_eV": 0.12, "least_direct_gap_with_spin_orbit_eV": 0.18}, "structure": {"cell": {"a": 12.474, "b": 4.623, "c": 12.083, "beta": 109.46}, "sites": [["Ba", "4i", 0.0842, 0, 0.4068], ["Ba", "4i", 0.3095, 0, 0.8579], ["Cu", "4i", 0.4212, 0, 0.1774], ["Sb", "4i", 0.047, 0, 0.9045], ["Sb", "4i", 0.3466, 0, 0.3521]], "relaxed_in": "r²SCAN+rVV10", "starting_structure": "a calculated one from the Alexandria database"}, "ground_state": {"method": "r²SCAN+rVV10", "program": "dft", "energy_above_hull_meV_per_atom": 30, "band_gap_eV": 0.0, "band_gap_with_spin_orbit_eV": 0.0, "magnetic_order": "none"}, "notes_on_the_results": {"notes": ["In so narrow a gap the coupling may have inverted the bands, which this calculation doesn't check.", "The remaining notes are on the crystal's structure and ground state.", "The ground state's bands, in r²SCAN+rVV10, touch or overlap only slightly, and that functional can close a real gap."]}, "run_times": {"this_property": ["HSE06 single point with band energies, 10 runs (10 atoms): from 13 s (15 k-points, bands at 10 k-points) to 35 s (54 k-points, bands at 10 k-points) on 16 vCPUs (AMD EPYC), summing to 3.7 min.", "HSE06+SOC single point with band energies, 3 runs (10 atoms, 30 k-points): from 1.7 min (bands at 3 k-points) to 2.4 min (bands at 11 k-points) on 32 vCPUs (AMD EPYC), summing to 6.2 min.", "Together these used 4.3 vCPU-hours."]}}